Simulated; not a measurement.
{"formula": "Co2SiO4", "space_group": "Pnma", "property": "sound speeds, the Debye temperature, and rough estimates of the thermal conductivity", "method": {"name": "Christoffel's equation for sound, starting from the crystal as relaxed in r²SCAN+rVV10", "program": "dft", "run_in": "r²SCAN+rVV10", "by_quantity": ["Debye temperature, longitudinal speed of sound, transverse speed of sound: r²SCAN+rVV10, from the elastic constants"], "in_general": "The elastic constants, from strained cells in the ground state's own method, give the speeds and the Debye temperature. Cahill's model gives the conductivity of a glass, and Slack's formula a rough one for the crystal, with no scattering calculated and the anharmonicity guessed from Poisson's ratio. In our test on 51 measured crystals, with r²SCAN's elastic constants, Slack's was typically off by a factor of 2.6, either way. The ground state's own program gives the stresses. Our own scripts fit the elastic constants to them, and apply the published formulas."}, "values": {"longitudinal_sound_speed_of_a_polycrystal_in_km/s": 7.08, "shear_sound_speed_of_a_polycrystal_in_km/s": 3.64, "Debye_mean_of_the_sound_speeds_in_km/s": 4.05, "highest_sound_speed_in_any_direction_in_km/s": 8.04, "lowest_sound_speed_in_any_direction_in_km/s": 3.3, "acoustic_impedance_of_a_polycrystal_in_MRayl": 34.1, "Debye_temperature_from_the_elastic_constants_in_K": 554, "least_lattice_thermal_conductivity_at_300_K_by_Cahill's_model_in_W/(m_K)": 1.33, "lattice_thermal_conductivity_at_300_K_by_Slack's_formula_in_W/(m_K)": 3.4}, "structure": {"cell": {"a": 10.184, "b": 5.952, "c": 4.776}, "sites": [["Co", "4a", 0, 0, 0], ["Co", "4c", 0.2253, 0.25, 0.4929], ["Si", "4c", 0.4052, 0.25, 0.9282], ["O", "4c", 0.0532, 0.25, 0.7137], ["O", "4c", 0.408, 0.25, 0.2681], ["O", "8d", 0.1644, 0.5315, 0.2804]], "relaxed_in": "r²SCAN+rVV10", "starting_structure": "a measured one from the Crystallography Open Database"}, "notes_on_the_results": {"notes": ["Sound, from the elastic constants by the DFT code's r²SCAN+rVV10: in a polycrystal 7.08 km/s lengthwise and 3.64 in shear, from a bulk modulus of 157 GPa, a shear modulus of 63.7 GPa and a density of 4.82 g/cm³. Its acoustic impedance is 34.1 MRayl.", "The three waves' speeds in km/s are 6.52, 3.71 and 3.30 along a; 7.00, 3.75 and 3.30 along b; 8.04, 3.75 and 3.71 along c. Over all directions they range from 3.30 to 8.04.", "Debye temperature: 554 K, from a mean speed of 4.05 km/s, which is over the single crystal's directions and weights the slowest waves most.", "Cahill's model gives 1.33 W/(m K) at 300 K for the conductivity that its lattice would have as a glass, which is roughly the least that it could have.", "Slack's formula gives 3.4 W/(m K) at 300 K, for 28 atoms in the primitive cell and a Grüneisen parameter of 1.91, which is only guessed from Poisson's ratio, 0.32. No scattering of phonons was calculated."]}, "run_times": {"this_calculation": ["r²SCAN+rVV10 relaxation in a fixed cell for the elastic constants, 9 runs (56 atoms, 36 k-points, spin-polarised): from 6.5 min (3 steps) to 45 min (10 steps) on 16 vCPUs, summing to 3.5 h."]}}